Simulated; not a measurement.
{"formula": "CaBiO3", "space_group": "R3", "property": "lattice thermal conductivity", "of": {"temperature_K": 300}, "method": {"name": "the phonons' Boltzmann equation with three-phonon, four-phonon and isotope scattering, and wave-like tunnelling between branches, on forces from r²SCAN", "program": "The DFT code, phono3py 4.13 and FourPhonon 1.3, with our own scripts for the force constants", "known_error": "In our test of r²SCAN near 300 K on 44 crystals that are bonded in three dimensions, it lay typically 13% above single crystals' measured values and 50% above polycrystals', and one in ten was off by a factor of 2."}, "notes": ["The crystal is taken as perfectly ordered, and any mixing of its elements on one kind of site, as in a solid solution, would usually lower the conductivity, and greatly if their masses differ widely.", "The conductivity is a mean over directions, for the perfect lattice as it is at 0 K, whether or not that survives to this temperature.", "The force constants were fitted to the forces in 142 randomly displaced supercells, with Born charges found by perturbation theory with r²SCAN.", "The strongest bonds set the cubic forces' share, which says little of a loosely held atom.", "The carriers' medians are weighted by the heat that each mode carries, and that of the free path needn't be the product of the other two. These medians follow whichever modes still carry the heat, so more scattering can raise them.", "Branches are counted from the lowest at each wavevector.", "The phonons' mesh has 1,089 wavevectors, and a listed mode's share of the heat is that of all its equivalent wavevectors together. The modes nearest Γ also stand for the longer waves that the mesh misses, so their shares, and those of the lowest frequencies, depend on the mesh.", "Tunnelling between branches is in the conductivity, and is left out of the shares of the heat and of the medians.", "An element's sites are numbered in the order in which the structure lists them.", "Wavevectors q are in the reciprocal axes of the conventional cell.", "The vibrations are calculated without spin–orbit coupling, which can shift them with such heavy atoms.", "The remaining notes are on the crystal's structure and ground state.", "The gap in r²SCAN is typically 20 to 30% too narrow, by our tests."], "caution": "The crystal's structure or ground state is in some doubt; see the notes after the results.", "values": {"conductivity_W_per_m_K": 3.7, "conductivity_by_axis_W_per_m_K": {"a": 3.8, "b": 3.8, "c": 3.4}, "isotopically_pure_conductivity_W_per_m_K": 3.7, "conductivity_in_100_nm_grains_W_per_m_K": 2.4, "conductivity_by_axis_within_one_100_nm_grain_W_per_m_K": {"a": 2.5, "b": 2.5, "c": 2.1}, "frequency_below_which_heat_is_carried_in_100_nm_grains_cm-1": {"50%": 54, "90%": 186}, "percent_of_heat_by_the_lowest_three_branches_in_100_nm_grains": 74, "lattice_thermal_diffusivity_mm2_per_s": 1.6, "isochoric_heat_capacity_MJ_per_m3_K": 2.33, "heat_carriers": {"median_free_path_nm": 51, "median_speed_km_per_s": 2.4, "median_lifetime_ps": 18, "percent_of_heat_capacity_that_carries_half_the_heat": 0.42}, "frequency_below_which_heat_is_carried_cm-1": {"50%": 43, "90%": 156}, "percent_of_heat_by_frequency_cm-1": {"0 to 25": 16, "25 to 50": 47, "50 to 75": 18, "75 to 100": 3, "100 to 125": 1, "125 to 150": 3, "150 to 175": 4, "175 to 200": 2, "200 to 225": 1, "over 225": 4}, "percent_of_heat_by_branch": {"1": 25, "2": 30, "3": 28, "4": 0, "5": 1, "6": 1, "7 to 30": 13}, "modes_that_carry_the_most_heat": [{"branch": 3, "at": "q = (1/11, 0, 0)", "equivalent_wavevectors": 6, "frequency_cm-1": 32, "speed_km_per_s": 5.2, "lifetime_ps": 43, "percent_of_heat": 8.8}, {"branch": 1, "at": "q = (1/11, 0, 0)", "equivalent_wavevectors": 6, "frequency_cm-1": 15, "speed_km_per_s": 2.5, "lifetime_ps": 94, "percent_of_heat": 4.4}, {"branch": 3, "at": "q = (0, 0, 1/3)", "equivalent_wavevectors": 2, "frequency_cm-1": 33, "speed_km_per_s": 4.2, "lifetime_ps": 59, "percent_of_heat": 3.7}, {"branch": 2, "at": "q = (1/11, 0, 0)", "equivalent_wavevectors": 6, "frequency_cm-1": 16, "speed_km_per_s": 2.7, "lifetime_ps": 66, "percent_of_heat": 3.5}, {"branch": 1, "at": "q = (0, 1/11, 1/3)", "equivalent_wavevectors": 6, "frequency_cm-1": 24, "speed_km_per_s": 2.6, "lifetime_ps": 64, "percent_of_heat": 3.5}, {"branch": 2, "at": "q = (0, 1/11, 1/3)", "equivalent_wavevectors": 6, "frequency_cm-1": 26, "speed_km_per_s": 2.5, "lifetime_ps": 62, "percent_of_heat": 3.2}, {"branch": 3, "at": "q = (1/11, 0, 1/3)", "equivalent_wavevectors": 6, "frequency_cm-1": 45, "speed_km_per_s": 4.3, "lifetime_ps": 19, "percent_of_heat": 2.9}, {"branch": 3, "at": "q = (0, 1/11, 1/3)", "equivalent_wavevectors": 6, "frequency_cm-1": 45, "speed_km_per_s": 4.3, "lifetime_ps": 18, "percent_of_heat": 2.6}], "heat_capacity_weighted_anharmonic_linewidth_percent_of_frequency": 3.5, "cubic_forces_at_classical_thermal_displacements_percent_of_harmonic": 17, "four_phonon_percent_of_heat_carrying_phonons_scattering": 6, "tunnelling_percent_of_conductivity": 12}, "structure": {"cell": {"a": 5.853, "c": 15.031}, "sites": [["Ca", "3a", 0, 0, 0], ["Ca", "3a", 0, 0, 0.2766], ["Bi", "3a", 0, 0, 0.4905], ["Bi", "3a", 0, 0, 0.78], ["O", "9b", 0.0572, 0.7138, 0.5566], ["O", "9b", 0.0695, 0.3779, 0.0656]], "relaxed_in": "r²SCAN", "starting_structure": "a calculated one from the Open Quantum Materials Database"}, "ground_state": {"method": "r²SCAN", "program": "dft", "energy_above_hull_meV_per_atom": 12, "magnetic_order": "none"}, "notes_on_the_results": {"notes": ["The conductivity would be 5% higher without four-phonon scattering, and unchanged in the relaxation-time approximation.", "Our own correction for the longest sound waves, which phono3py's mesh samples poorly, gives 14% of the conductivity.", "The grains' walls are taken to scatter every phonon. The conductivity in grains includes 0.43 W/(m K) of tunnelling, which was calculated again with the walls' scattering added to the modes' widths. The values by axis within one grain include tunnelling.", "Tunnelling isn't calculated again for the mean values without four-phonon scattering and with one isotope of each element, but is held at 0.43 W/(m K).", "By the fitted force constants, the lowest optical mode at Γ is 102 cm⁻¹, moving the atoms mostly along c, with 95% of its kinetic energy on Bi (58% on Bi2 and 37% on Bi1); and the lowest mode of the waves that double the cell, at q = (1/2, 0, 1/2), is 58 cm⁻¹, with 74% of its kinetic energy on Bi (44% on Bi2 and 31% on Bi1) and 19% on O (13% on O2). A mode can be low because its atoms are heavy, so these shares needn't show which atom is held most loosely.", "A separate calculation of its harmonic spectrum, by frozen waves, found no imaginary mode at its own wavevectors.", "The remaining notes are on the crystal's structure and ground state.", "Another structure of this formula, one from OQMD in space group R3 too but with its atoms arranged differently, lies 12 meV per atom below the crystal."]}, "run_times": {"this_property": ["Drawing of randomly displaced supercells: 2 s on 4 vCPUs (AMD EPYC).", "r²SCAN single point, 120 runs: from 10 s (30 atoms, 6 k-points) to 37 s (50 atoms, 6 k-points) on 4 vCPUs, summing to 42 min.", "r²SCAN single point, 26 runs: from 10 s (50 atoms, 2×2×2 k-mesh) to 21 s (50 atoms, 12 k-points) on 16 vCPUs (AMD EPYC), summing to 5.1 min.", "r²SCAN DFPT permittivity and Born charges with their ground state (10 atoms, 100 k-points, further k-points of its own for the field's response): 9 s on 16 vCPUs (AMD EPYC).", "phono3py and FourPhonon, phonon Boltzmann transport with three-phonon scattering and randomly sampled four-phonon processes, after a fit of force constants to given forces (10 atoms, 1,089 three-phonon q-points): 4.3 min on 16 vCPUs (Intel Xeon).", "Together these used 5.4 vCPU-hours."]}}